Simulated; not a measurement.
{"formula": "LaHfCo", "space_group": "P4/nmm", "property": "orbital make-up of the electronic states", "method": {"name": "r²SCAN, with Löwdin's projections of the states", "program": "our DFT code", "known_error": "In our tests on 61 crystals, our DFT code and VASP agreed within 0.05 eV on a centre and 1 point on a share nine times in ten, but another choice of orbitals often changes a share by 10 to 60% of itself, and typically moves a centre by 0.1 eV, or by 0.3 for an early metal's d and 0.7 for a metal's p."}, "notes": ["Our DFT code projects the states on free atoms' orbitals, made orthogonal by Löwdin's method, and our own script averages over energy, so counts and shares are approximate.", "A shell's centre is the mean energy of the middle 80% of its filled states, over all its element's atoms, and its marks are the means around their 10% and 90% points. Its count includes its share of the bonds, so a formally empty shell has one too.", "Energies are from the Fermi level, and states are counted down to −12 eV, or −17 for La 5d and Hf 5d. A shell may have gaps between its marks, so its centre is a mean and needn't be a level. Weight in a distant band can pull a mark far out, and the centre too.", "Densities of states are of both spins, and are converged to about 5%, except beside narrow peaks and in dips. Those at the Fermi level are averaged over about 0.1 eV, so beside a steep edge they take in its tail.", "The rest of the states lies in shells that aren't named, such as most elements' outer s, or in no orbital, as between the atoms. Most metals' empty p shells aren't projected on, so their neighbours' counts and shares take in part of that weight.", "The d shell of La is wide enough to take in part of the neighbours' states, so its weight in the filled states and at the Fermi level can be too high.", "The f shell of La is empty in the free atom, so its count is mixed in from other states, and its weight in the filled states and at the Fermi level depends much on the projection.", "These states are calculated without spin–orbit coupling, which would split Hf 5d.", "The remaining notes are on the crystal's structure and ground state.", "r²SCAN puts the magnetic metals Cr, Fe and Co too low in energy beside many of their compounds, so one that has been made can seem unstable, most of all where that element is among its competing phases."], "structure": {"origin_choice": 2, "cell": {"a": 4.56, "c": 6.275}, "sites": [["La", "2c", 0.25, 0.25, 0.3947], ["Hf", "2a", 0.75, 0.25, 0], ["Co", "2c", 0.25, 0.25, 0.8009]], "relaxed_in": "r²SCAN", "starting_structure": "a calculated one from the Alexandria database"}, "values": {"filled_shells": {"La 5d": {"electrons_per_atom": 2.6, "centre_eV": -1.68, "lower_mark_eV": -3.5, "upper_mark_eV": -0.3}, "La 4f": {"electrons_per_atom": 0.2, "centre_eV": -1.45, "lower_mark_eV": -2.5, "upper_mark_eV": -0.2}, "Hf 5d": {"electrons_per_atom": 3.0, "centre_eV": -1.9, "lower_mark_eV": -3.3, "upper_mark_eV": -0.4}, "Co 3d": {"electrons_per_atom": 7.9, "centre_eV": -1.72, "lower_mark_eV": -2.5, "upper_mark_eV": -0.9}}, "states_at_the_fermi_level_per_eV_per_atom": 0.93, "mean_states_per_eV_per_atom_in_ranges_from_the_fermi_level": {"−1.5 to 0 eV": 1.18, "−0.3 to 0 eV": 0.99, "0 to 0.3 eV": 0.8, "0 to 1.5 eV": 0.82}, "shares_at_the_fermi_level_percent": {"La 5d": 32, "Hf 5d": 27, "Co 3d": 19, "La 4f": 3, "the rest": 18}, "states_at_the_fermi_level_per_eV_per_atom_of_its_element": {"La 5d": 0.91, "La 4f": 0.096, "Hf 5d": 0.74, "Co 3d": 0.54}}, "ground_state": {"method": "r²SCAN", "program": "our DFT code", "energy_above_hull_meV_per_atom": 142, "magnetic_order": "none"}, "notes_on_the_results": {"notes": ["Within 1.5 eV of the Fermi level the density of states, per eV and atom and averaged over about 0.1 eV, is highest (2.55) at −1.25 eV. It stays above half of that from −2.68 to −1.07 eV, which reaches beyond those 1.5 eV. Within 1.5 eV of the Fermi level it is lowest (0.48) at −0.75 eV."]}, "run_times": {"this_property": ["Our DFT code, r²SCAN single point with density of states (6 atoms, 384 k-points, 2,475-point k-mesh for the density of states): 47 s on 4 vCPUs (AMD EPYC)."]}}